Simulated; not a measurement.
{"formula": "Sc2Al", "space_group": "P6_3/mmc", "property": "an error bar on a formation energy", "method": {"name": "BEEF-vdW's ensemble, starting from the crystal as relaxed in r²SCAN", "program": "VASP 6.6.1", "settings": {"compare": "elements"}, "run_in": "BEEF-vdW", "as_run": ["Energies in BEEF-vdW, by VASP. Each spread is one standard deviation over its ensemble of functionals, with the structures and densities held.", "The crystal was relaxed again in BEEF-vdW, from its ground state's magnetic order, and its volume fell by 0.4% and it lost its moments."], "by_quantity": ["formation energy: BEEF-vdW, with its ensemble's spread"], "in_general": "The crystal, its elements and competing phases are relaxed in BEEF-vdW, which has an ensemble of variants (Wellendorff et al., 2012). All variants are GGAs with the same dispersion, so their spread misses shared errors. Of our 124 nonmagnetic compounds, 65% had a measured enthalpy within one spread. BEEF-vdW's formation enthalpies averaged 0.18 eV per atom too shallow for insulators, 0.12 for carbides, nitrides and borides, and about right for intermetallics. VASP gives the energies, their parts, forces and stresses, and ASE makes the ensemble's members from the parts. Our own scripts step the structures to their minima, take differences between phases, and work out the members' spread and shares."}, "notes": ["Energies in BEEF-vdW, by VASP. Each spread is one standard deviation over its ensemble of functionals, with the structures and densities held.", "It wasn't set against any competing phase.", "All the ensemble's functionals are GGAs, so its spread leaves out what a U or exact exchange would do to d or f electrons with moments. Our 124 test compounds had no moments."], "values": {"formation_energy_in_BEEF-vdW_in_eV_per_atom": -0.351, "spread_of_the_formation_energy_over_BEEF-vdW's_ensemble_in_eV_per_atom": 0.038}, "structure": {"cell": {"a": 4.891, "c": 6.167}, "sites": [["Sc", "2a", 0, 0, 0], ["Sc", "2c", "1/3", "2/3", 0.25], ["Al", "2d", "1/3", "2/3", 0.75]], "relaxed_in": "r²SCAN", "starting_structure": "a calculated one from the Materials Project"}, "notes_on_the_results": {"notes": ["The crystal was relaxed again in BEEF-vdW, from its ground state's magnetic order, and its volume fell by 0.4% and it lost its moments.", "Formation energy: −0.351 eV per atom, with a spread of 0.038, from hcp Sc (space group P6_3/mmc, ferromagnetic in BEEF-vdW, unlike the real metal) and fcc Al (space group Fm-3m)."], "on_the_method": {"uncertainty_of_the_calculation": {"formation energy": "0.04 eV per atom"}}}, "run_times": {"this_calculation": ["VASP, BEEF-vdW single point, 4 runs (6 atoms): from 92 s (448 k-points) to 3.3 min (48 k-points, spin-polarised, light settings) on 16 vCPUs (AMD EPYC), summing to 8.6 min.", "The learned potential PET-OMat, finite-difference Hessian to precondition DFT's relaxation (6 atoms): 9 s on 4 vCPUs (AMD EPYC).", "VASP, BEEF-vdW relaxation (6 atoms, 180 k-points, 3 steps): 3.1 min on 16 vCPUs (AMD EPYC).", "VASP, BEEF-vdW single point with its error ensemble, 3 runs: from 16 s (1 atom, 19×19×19 k-mesh) to 95 s (2 atoms, 2,560 k-points, spin-polarised) on 16 vCPUs (AMD EPYC), summing to 3.1 min.", "Together these used 3.9 vCPU-hours."]}}